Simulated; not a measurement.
{"material": "amorphous In₂O₃", "defect": "interstitial Cl", "method": "These results are calculated by density functional theory, in the hybrid HSE06 unless a key names another functional. The film is modelled by 6 periodic cells, with no surface, which were chosen from 8 for a low energy and a wide gap. First the learned potential PET-MAD-S 1.6 quenched them from the melt at about 60 K/ps, with springs to keep hot anions from pairing. r²SCAN then aged each by keeping whichever of over 100 local disturbances lowered it, and r²SCAN+rVV10 relaxed it to zero stress. Plain r²SCAN then relaxed its atoms once more. Each site is a random hollow of a cell. The film only relaxes about the defect, and isn't melted or annealed with it, so an impurity that was there during growth may be bonded otherwise. The search can move the defect by a bond or more, and to another place at each charge. Our plane-wave PAW DFT code relaxed each charge at fixed volume and spin, first in r²SCAN (500 eV) from distorted starts and from the neighbouring charges' structures, and then in HSE06 (450 eV) from the best of those, at the k-point (¼, ¼, ¼), with Γ too for the band edges. Spin–orbit coupling and zero-point motion are left out. Charged cells have Kumagai and Oba's correction, and vertical levels that of Gake et al., both in our own code, with the film's dielectric constants from perturbation theory in r²SCAN, at Γ in one to three of its cells.", "known_error": "In our tests, mostly on vacancies, H and main-group guests in oxides and nitrides, a site's thermodynamic level in HSE06 moved by 0.05 eV in VASP at the same structures (root mean square), by 0.2 in a cell four times as large, and by 0.2 with 60% more starts, which moved a mean of six sites by 0.1. Most hardly moved, and a few by 1 eV or more. Those starts moved HSE06's vertical levels by 0.4 eV, and formation energies in both HSE06 and r²SCAN by 0.2, apart from two sites in Si₃N₄. Where we compared them, HSE06's gaps of such cells lay from about 1.5 eV under measured ones (SiO₂ and AlN) to about 1 over (Nb₂O₅), so whether a level near an edge is in a real film's gap isn't settled.", "check_against_measurements": "In HSE06, eleven vertical levels in amorphous oxides were 0.9 eV from measured absorption, photoemission and detrapping energies (root mean square), which misses our bar of 0.6, though an absorption also has the attraction that these leave out. The error in a change was 1.2 eV, against 2.1 for predicting none. HSE06's thermodynamic levels in two silicate glasses failed against redox potentials in melts: under 80% of pairs were in order, and changes were worse than predicting none. A melt compensates each charge and these cells don't, and the errors follow the defect's charge, by about 1 eV for each unit.", "definitions": "A level is the Fermi level at which two relaxed charges are equal in energy, whatever barrier lies between them. A vertical level keeps the atoms of its first charge, and has no attraction between electron and hole. Each method's edges are its own highest filled and lowest empty levels of the same cell with nothing added. They can be tail states, and they and the film's own traps can lie on the miscoordinated atoms that a fast quench leaves. U is the level at which a charge gains an electron less that at which it loses one. It is given only at sites where every carrier is on or beside the defect, so its mean needn't be the difference of the mean levels. A carrier counts as spread if under about half of it lies in a sphere of 15 atoms' volume. So small a cell can't hold a shallow, hydrogen-like state. A state with no unpaired electron is spin-restricted. Each method has its own state of each charge, which is the lowest that it found, except that one with a spread carrier has to be 0.7 eV lower to count, and one with a carrier trapped elsewhere 0.5 eV. Charges that weren't tried can be lower, as the film itself can trap further carriers. A bond is any contact within 0.45 Å of the covalent radii's sum that no third atom bridges at over 80°. Formation energies have the Fermi level at the method's own valence edge, and exchange atoms with Cl₂ molecules. They leave out what the glass itself gained, where undoing the defect shows a gain. An atom's spin or share is that in its Voronoi cell.", "charges_tried": ["+1", "0", "−1"], "site": "6 of 6", "place_angstrom": [7.6, 4.62, 6.65], "the_host_cells_atoms_by_number_of_bonds_in_r2scan": {"In": {"4": 2, "5": 14, "6": 26}, "O": {"3": 18, "4": 45}}, "structure_before_relaxing_made_from_the_r2scan_host": {"lattice_angstrom": [[11.259, -0.035, -0.654], [-0.027, 11.028, 0.091], [-0.638, 0.089, 11.024]], "positions_angstrom": {"In1": [0.72, 10.88, 9.2], "In2": [7.15, 8.45, 10.65], "In3": [4.49, 6.58, 10.65], "In4": [0.12, 1.04, 3.7], "In5": [6.17, 4.48, 4.5], "In6": [6.63, -0.08, 4.91], "In7": [7.61, 6.42, 7.94], "In8": [10.41, 7.83, 2.29], "In9": [1.18, 4.99, 9.66], "In10": [8.27, 10.17, 2.39], "In11": [10.81, 8.02, 9.07], "In12": [3.63, 9.6, 10.62], "In13": [7.71, 7.74, 4.87], "In14": [8.23, 2.53, 2.06], "In15": [1.79, 7.67, 4.61], "In16": [1.99, 6.27, 1.59], "In17": [2.97, 4.67, 5.1], "In18": [6.49, 0.82, 10.46], "In19": [0.87, 2.53, 6.79], "In20": [9.32, 2.75, 8.66], "In21": [5.06, 8.12, 2.64], "In22": [4.71, 7.29, 5.83], "In23": [-0.7, 5.95, 6.53], "In24": [1.87, 10.05, 2.02], "In25": [1.62, 2.41, 0.79], "In26": [3.01, 10.61, 6.04], "In27": [4.08, 4.63, 8.11], "In28": [4.63, 3.55, 1.15], "In29": [5.5, 9.62, 8.06], "In30": [9.04, 2.07, 5.19], "In31": [2.17, 7.76, 7.84], "In32": [10.31, 10.77, -0.1], "In33": [6.56, 4.09, 10.12], "In34": [7.63, 5.96, 1.83], "In35": [10.71, 9.65, 5.24], "In36": [3.25, 1.99, 3.69], "In37": [8.71, 10.1, 7.73], "In38": [10.16, 5.12, -0.29], "In39": [6.27, 1.98, 7.12], "In40": [0.11, 4.35, 3.65], "In41": [3.28, 1.84, 8.97], "In42": [5.28, 0.47, 1.94], "O43": [10.8, 5.76, 1.65], "O44": [1.98, 3.65, 8.28], "O45": [2.46, 2.71, 5.44], "O46": [6.4, 7.57, 1.16], "O47": [0.03, 9.66, 11.04], "O48": [4.36, 3.42, 9.99], "O49": [8.71, 8.06, 8.79], "O50": [2.01, 0.73, 7.52], "O51": [0.33, 6.61, 8.25], "O52": [1.97, 5.71, 3.6], "O53": [1.72, 1.25, 10.27], "O54": [8.78, 3.69, 0.42], "O55": [10.75, 9.52, 7.48], "O56": [9.86, 0.67, 8.89], "O57": [3.73, 7.26, 1.06], "O58": [8.85, 0.79, 0.81], "O59": [7.88, 0.71, 6.55], "O60": [6.47, 7.98, 6.83], "O61": [3.58, 1.78, 1.6], "O62": [7.17, 2.28, 9.05], "O63": [5.83, 5.66, 8.89], "O64": [2.01, 9.12, 9.42], "O65": [6.0, 6.63, 4.13], "O66": [10.35, 10.03, 3.13], "O67": [0.6, 0.63, 1.64], "O68": [1.29, 2.82, 2.88], "O69": [7.2, 10.22, 9.25], "O70": [0.07, 6.41, 10.91], "O71": [4.99, 0.82, 3.92], "O72": [8.54, 7.45, 2.99], "O73": [7.96, 0.91, 3.56], "O74": [4.39, 3.87, 3.46], "O75": [1.46, 9.16, 6.14], "O76": [-1.11, 3.02, 7.43], "O77": [10.92, 0.86, 5.14], "O78": [4.58, 0.19, 9.49], "O79": [11.7, 4.45, 5.03], "O80": [3.84, 8.84, 7.1], "O81": [8.66, 9.43, 5.66], "O82": [3.89, 9.91, 1.58], "O83": [-0.4, 3.61, 10.58], "O84": [6.63, 9.36, 3.66], "O85": [3.76, 8.4, 4.26], "O86": [5.19, 0.07, 6.49], "O87": [10.0, 2.68, 3.29], "O88": [10.95, 7.44, 4.43], "O89": [6.58, 10.27, 0.96], "O90": [7.65, 4.31, 3.07], "O91": [8.5, 6.41, -0.04], "O92": [9.36, 9.09, 0.81], "O93": [2.63, 6.5, 6.2], "O94": [7.21, 3.11, 5.65], "O95": [1.22, 8.18, 2.58], "O96": [2.67, 4.4, 0.62], "O97": [8.54, 6.17, 6.06], "O98": [4.43, 2.69, 7.41], "O99": [2.13, 0.1, 3.97], "O100": [5.13, 8.39, 9.74], "O101": [6.36, 2.08, 1.05], "O102": [3.0, 6.17, 9.16], "O103": [8.54, 4.75, 8.85], "O104": [4.83, 5.14, 6.11], "O105": [6.05, 4.98, 0.72], "Cl106": [7.6, 4.62, 6.65]}}, "gap_in_hse06_ev": 1.91, "gap_in_r2scan_ev": 0.88, "levels": [{"charges": "+1/0", "above_valence_edge_in_hse06_ev": 1.6, "below_conduction_edge_in_hse06_ev": 0.31, "above_valence_edge_in_r2scan_ev": 0.73, "notes_on_hse06": ["Here the spin changes on the atoms beside the Cl, and hardly on the Cl itself."]}, {"charges": "0/−1", "above_valence_edge_in_hse06_ev": 1.17, "below_conduction_edge_in_hse06_ev": 0.74, "above_valence_edge_in_r2scan_ev": 0.58, "notes_on_hse06": ["Here the spin changes on the atoms beside the Cl, and hardly on the Cl itself."]}, {"charges": "+1/−1", "above_valence_edge_in_hse06_ev": 1.39, "below_conduction_edge_in_hse06_ev": 0.53, "above_valence_edge_in_r2scan_ev": 0.65}], "u_by_charge_in_hse06_ev": {"0": -0.43}, "states_in_hse06": [{"charge": "+1", "unpaired_electrons": 0, "carriers": "on or beside the defect", "lowest_of_the_charges_tried_at_fermi_levels": "below 1.39 eV", "formation_energy_in_hse06_ev": 0.0, "formation_energy_in_r2scan_ev": 0.46, "correction_included_in_hse06_ev": 0.29, "bonds_of_the_added_Cl": "O at 1.86, O at 1.95, In at 2.63 Å", "new_bonds_between_anions": ["O94–Cl106 at 1.87 Å", "O97–Cl106 at 1.95 Å"], "other_minima": [{"uncorrected_energy_over_this_in_hse06_ev": 0.87, "unpaired_electrons": 2, "carriers": "some trapped elsewhere in the film"}], "unpaired_electrons_tried_in_either_method": [0, 2], "starts": {"HSE06": 4, "r²SCAN": 22}, "largest_force_ev_per_angstrom": 0.019, "relaxed_positions_of_atoms_that_moved_over_0.15_angstrom": {"In2": [7.07, 8.54, 10.78], "In5": [5.93, 4.5, 4.34], "In7": [7.64, 6.53, 8.18], "In17": [2.79, 4.69, 5.14], "In23": [-0.46, 6.11, 6.52], "In30": [9.1, 1.89, 5.18], "In34": [7.69, 5.86, 1.74], "O54": [8.69, 3.85, 0.53], "O72": [8.61, 7.18, 3.08], "O74": [4.23, 3.89, 3.36], "O76": [-1.12, 2.81, 7.45], "O90": [7.45, 4.24, 3.02], "O97": [8.79, 6.4, 6.28], "O104": [4.69, 5.1, 6.04], "Cl106": [7.97, 4.65, 5.98]}}, {"charge": "0", "unpaired_electrons": 1, "carriers": "on or beside the defect", "formation_energy_in_hse06_ev": 1.6, "formation_energy_in_r2scan_ev": 1.18, "bonds_of_the_added_Cl": "In at 2.61, In at 2.68, In at 2.76 Å", "atoms_with_most_spin": [{"atom": "O94", "spin": 0.77, "from_the_added_atom_angstrom": 2.5, "bonds": "In at 2.19, In at 2.20, In at 2.38 Å"}, {"atom": "Cl106", "spin": 0.13}, {"atom": "O71", "spin": 0.11, "from_the_added_atom_angstrom": 4.9, "bonds": "In at 2.03, In at 2.10, In at 2.12 Å"}], "other_minima": [{"uncorrected_energy_over_this_in_hse06_ev": 0.39, "unpaired_electrons": 1, "carriers": "some trapped elsewhere in the film"}, {"uncorrected_energy_over_this_in_hse06_ev": 0.99, "unpaired_electrons": 1, "carriers": "some spread over the cell"}], "unpaired_electrons_tried_in_either_method": [1], "starts": {"HSE06": 3, "r²SCAN": 16}, "largest_force_ev_per_angstrom": 0.035, "relaxed_positions_of_atoms_that_moved_over_0.15_angstrom": {"In5": [5.94, 4.47, 4.34], "In6": [6.56, 0.06, 4.84], "In17": [2.8, 4.7, 5.15], "In23": [-0.56, 6.08, 6.52], "In30": [9.2, 1.87, 5.19], "O71": [4.82, 0.67, 3.84], "O74": [4.21, 3.93, 3.3], "O76": [-1.01, 2.76, 7.49], "O94": [6.1, 2.39, 5.0], "O97": [8.77, 6.51, 6.18], "O104": [4.7, 5.13, 6.04], "Cl106": [7.68, 3.93, 6.21]}}, {"charge": "−1", "unpaired_electrons": 0, "lowest_of_the_charges_tried_at_fermi_levels": "above 1.39 eV", "formation_energy_in_hse06_ev": 2.77, "formation_energy_in_r2scan_ev": 1.76, "correction_included_in_hse06_ev": -0.11, "bonds_of_the_added_Cl": "In at 2.54, In at 2.64, In at 2.76 Å", "other_minima": [{"uncorrected_energy_over_this_in_hse06_ev": 0.29, "unpaired_electrons": 0}], "unpaired_electrons_tried_in_either_method": [0], "starts": {"HSE06": 2, "r²SCAN": 11}, "largest_force_ev_per_angstrom": 0.009, "relaxed_positions_of_atoms_that_moved_over_0.15_angstrom": {"In4": [0.28, 1.09, 3.72], "In5": [6.02, 4.37, 4.43], "In6": [6.45, 0.18, 4.7], "In11": [10.65, 7.97, 8.95], "In12": [3.48, 9.33, 10.58], "In16": [1.99, 6.46, 1.49], "In17": [2.82, 4.66, 4.99], "In18": [6.81, 0.77, 10.43], "In21": [5.27, 8.33, 2.69], "In22": [4.67, 7.18, 5.7], "In24": [2.31, 10.06, 2.6], "In26": [2.98, 10.58, 6.27], "In28": [4.41, 3.78, 1.23], "In29": [5.6, 9.37, 7.89], "In30": [9.25, 1.88, 5.2], "In32": [10.58, 10.68, 0.04], "In33": [6.34, 3.87, 10.3], "In36": [3.76, 1.93, 3.9], "In41": [3.24, 1.82, 9.22], "In42": [5.19, 0.55, 1.3], "O47": [0.03, 9.55, 10.82], "O48": [4.16, 3.52, 10.14], "O49": [8.57, 8.14, 8.82], "O52": [1.88, 5.76, 3.48], "O53": [1.53, 1.33, 10.28], "O56": [9.76, 0.64, 9.01], "O57": [3.68, 7.33, 0.69], "O58": [9.12, 0.83, 0.83], "O59": [7.84, 0.83, 6.43], "O60": [6.43, 7.76, 6.8], "O63": [5.87, 5.47, 8.94], "O64": [2.1, 9.24, 9.15], "O67": [0.91, 0.41, 1.79], "O69": [7.08, 10.29, 9.06], "O71": [4.92, 0.3, 3.34], "O74": [4.23, 4.02, 3.36], "O76": [-0.96, 2.73, 7.51], "O77": [11.09, 0.8, 5.1], "O78": [4.42, 0.28, 10.12], "O80": [3.88, 8.7, 7.0], "O82": [4.0, 9.8, 1.52], "O84": [6.79, 9.39, 3.75], "O85": [3.72, 8.36, 4.08], "O89": [6.88, 10.23, 0.93], "O94": [5.67, 2.28, 4.99], "O96": [2.54, 4.52, 0.65], "O97": [8.77, 6.51, 6.23], "O98": [4.43, 2.58, 7.71], "O99": [2.31, 0.2, 4.23], "O101": [6.56, 2.09, 0.84], "O103": [8.87, 4.86, 8.77], "O104": [4.69, 5.04, 6.06], "Cl106": [7.73, 3.93, 6.25]}}]}